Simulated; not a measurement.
{"formula": "CrTiV2O6", "space_group": "R3", "property": "a calculation that gave no result", "of": {"calculation": "a switching path"}, "method": {"name": "a switching path, for the crystal as relaxed in r²SCAN+U (U = 1 eV on Cr, 1.4 eV on Ti and 1 eV on V)", "program": "The DFT code for the ground state"}, "notes": ["The remaining notes are on the crystal's structure and ground state.", "In our tests on oxides, the gap in r²SCAN with a U missed measured ones by 0.5 eV on average, and was about as often too wide as too narrow.", "r²SCAN+U can choose the wrong magnetic order, or give one to a crystal that really has none."], "caution": "Some of these results are doubtful; see the notes after them.", "structure": {"cell": {"a": 5.036, "c": 13.861}, "sites": [["Cr", "3a", 0, 0, 0], ["Ti", "3a", 0, 0, 0.4971], ["V", "3a", 0, 0, 0.1991], ["V", "3a", 0, 0, 0.6944], ["O", "9b", 0.0094, 0.6924, 0.5951], ["O", "9b", 0.0195, 0.3731, 0.7651]], "relaxed_in": "r²SCAN+U (U = 1 eV on Cr, 1.4 eV on Ti and 1 eV on V)", "starting_structure": "a calculated one from the Alexandria database"}, "ground_state": {"method": "r²SCAN+U", "program": "dft", "energy_above_hull_meV_per_atom": 14, "magnetic_order": "antiferromagnetic"}, "notes_on_the_results": {"notes": ["Those differ slightly, which adds to the error of any difference between the runs, and can by itself fail a check.", "The polarisation would be the change from a reference, a non-polar structure halfway to the reversed crystal, and each one that DFT was given couldn't be relaxed, or changed too far as it relaxed. The search found only far references, which take a large shear, or a shift of over 1.2 Å for some atom or 0.56 Å as a root mean square. A real crystal may well not switch by so long a route.", "The remaining notes are on the crystal's structure and ground state.", "The crystal's relaxation began in space group P1 with 10 atoms in the primitive cell, and ended within 0.03 Å of the higher symmetry of space group R3.", "Another structure of this formula, one from our own calculations in space group R3 too but with its atoms arranged differently, lies 12 meV per atom below the crystal."]}, "run_times": {"this_calculation": ["The learned potential PET-OMat, screening of polarisation-switching paths (20 atoms, 2 paths): 53 s on 4 vCPUs (AMD EPYC).", "r²SCAN+U relaxation, with its SCF unconverged, 4 runs (20 atoms, 108 k-points, spin-polarised): from 2.2 min to 21 min (21 steps) on 16 vCPUs (Intel Xeon), summing to 46 min.", "r²SCAN+U relaxation, 4 runs (20 atoms, 108 k-points, spin-polarised): from 37 min to 46 min (both of those: 35 steps) on 32 vCPUs (Intel Xeon), summing to 2.8 h.", "r²SCAN+U relaxation, 4 runs (20 atoms, 96 k-points, spin-polarised, 2 steps): 38 to 50 s each on 16 vCPUs (Intel Xeon), summing to 2.9 min.", "r²SCAN+U single point, 4 runs (20 atoms, 200 k-points, spin-polarised): 71 s to 1.7 min each on 16 vCPUs (Intel Xeon), summing to 5.9 min.", "Together these used 105 vCPU-hours."]}}